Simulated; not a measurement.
{"formula": "CaTa4O11", "space_group": "P6_322", "property": "an insulator's gap by self-consistent GW, with excitons in the screening", "method": {"name": "QSGW with the vertex, starting from the crystal as relaxed in r²SCAN", "program": "VASP 6.6.1; our DFT code", "as_run": ["QSGW with the vertex, by VASP on top of our DFT code's G₀W₀, on the structure that r²SCAN relaxed in our DFT code, without spin–orbit coupling or phonons. Starting from HSE06, the levels and orbitals are iterated in both G and the screening, first plainly and then with the attraction between electrons and holes in the screening."], "by_quantity": ["band gap, least direct gap: QSGW with the vertex"], "in_general": "Quasiparticle self-consistent GW, with a vertex that adds the attraction between electrons and holes to its screening, and so removes most of plain QSGW's excess. A like method missed measured gaps by 0.3 eV on average over 101 crystals (Großmann and colleagues, 2025). Spin–orbit coupling and phonons, which both narrow gaps, are left out. Our DFT code calculates the first step and VASP the further cycles. Our own scripts extrapolate the first step in plane waves and k-points, add the cycles' change, corrected for their coarse mesh, and interpolate onto denser bands.", "caveats": ["The vertex's step is from 4 k-points, with 94 filled bands and 26 empty ones. The numerical error is about ±0.49 eV, its largest part from the vertex's bands and cycles."]}, "notes": ["QSGW with the vertex, by VASP on top of our DFT code's G₀W₀, on the structure that r²SCAN relaxed in our DFT code, without spin–orbit coupling or phonons. Starting from HSE06, the levels and orbitals are iterated in both G and the screening, first plainly and then with the attraction between electrons and holes in the screening.", "The attraction between electrons and holes makes the electrons screen more strongly, and that is what narrows the gap."], "values": {"band_gap_by_QSGW_with_the_vertex_in_eV": 6.42, "least_direct_gap_by_QSGW_with_the_vertex_in_eV": 6.53}, "structure": {"cell": {"a": 6.222, "c": 12.287}, "sites": [["Ca", "2c", "1/3", "2/3", 0.25], ["Ta", "2d", "1/3", "2/3", 0.75], ["Ta", "6g", 0.6414, 0, 0], ["O", "4f", "1/3", "2/3", 0.034], ["O", "6g", 0.2457, 0, 0], ["O", "12i", 0.0545, 0.4343, 0.6557]], "relaxed_in": "r²SCAN", "starting_structure": "a measured one from the Crystallography Open Database"}, "notes_on_the_results": {"notes": ["Band gap by QSGW with the vertex: 6.42 eV, indirect, from A to a point near k = (0.32, 0.32, 0.2). The least direct gap is 6.53 eV, at a point near k = (0, 0, 0.25). Here k is in the reciprocal axes of the conventional cell.", "Between the two edge states HSE06 gives a gap of 5.15 eV, one step of GW from it gives 5.87, QSGW gives 6.66 and QSGW with the vertex gives 6.42.", "Spin–orbit coupling narrows r²SCAN's gap by 0.21 eV, which isn't included."], "on_the_method": {"uncertainty_of_the_calculation": {"band gap": "0.49 eV"}}}, "run_times": {"this_calculation": ["Our DFT code, G₀W₀@HSE06 quasiparticle energies with their ground state (32 atoms, 4 k-points, 1,063 bands, 100 eV screening cutoff): 80 s on 4 vCPUs (AMD EPYC).", "Our DFT code, G₀W₀@HSE06 quasiparticle energies with their ground state (32 atoms, 18 k-points, 1,063 bands, 100 eV screening cutoff): 3.8 min on 16 vCPUs (AMD EPYC).", "Our DFT code, G₀W₀@r²SCAN quasiparticle energies with their ground state, 2 runs (32 atoms, 4 k-points): 39 s (1,063 bands, 100 eV screening cutoff) and 66 s (1,190 bands, 105 eV screening cutoff) on 4 vCPUs.", "Our DFT code, G₀W₀@r²SCAN quasiparticle energies with their ground state (32 atoms, 4 k-points, 2,166 bands, 165 eV screening cutoff): 65 s on 16 vCPUs (AMD EPYC).", "Our DFT code, G₀W₀@r²SCAN quasiparticle energies with their ground state (32 atoms, 4 k-points, 4,105 bands, 260 eV screening cutoff): 3.1 min on 60 vCPUs (Intel Xeon).", "Our DFT code, r²SCAN single point with band energies, 2 runs (32 atoms, 32 k-points): 24 s (bands at 4 k-points) and 33 s (bands at 2 k-points) on 4 vCPUs.", "Our DFT code, r²SCAN+SOC single point with band energies (32 atoms, 32 k-points, with a search for the band edges over many further k-points): 40 s on 16 vCPUs (AMD EPYC)."]}}